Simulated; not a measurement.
{"property": "binding of a point defect to a dislocation", "host": "GaAs", "host_structure": "zinc-blende", "dislocation": "Frank partial of vacancy type", "burgers_vector": "1/3⟨111⟩, 3.27 Å long", "line": "⟨110⟩", "fault_plane": "{111}", "core": "Ga core", "form": "a bonding that the learned potential proposed, split or spread over 8 Å", "defect": "P in place of Ga", "series": ["Substitutes for Ga, and its vacancy, at the Frank partial of vacancy type (Ga core) in GaAs, by defect", "P in place of Ga at the dislocations of GaAs, by dislocation"], "definition": "The defect's energy in the perfect crystal less that at its best place found at the core, each over the same cell without it, so that a positive value means attraction. The defect is defined by the atoms added and removed, and may take any shape. The main value has the Fermi level at the middle of each method's own gap, and on each side the charge that HSE06 makes stable there, among those found. The cores' own bands keep their filling. The guest has left its site and is bonded to Ga, as when it changes places with a neighbour, both at the core and in the perfect crystal. No start had the guest and that neighbour far apart, which may be lower still.", "cell": "A periodic cell of 616 atoms, 16.0 Å long along the line, has two straight dislocations of opposite sign, joined by a ribbon of intrinsic stacking fault. Each lies 18 Å from the nearest other, and the cell was strained to cancel its mean stress, except along the line. The two cores are chemically unlike, and can carry opposite charges, which shifts each one's electrostatic potential. One dislocation takes the defect.", "method": "Plane-wave PAW DFT in our DFT code, at 0 K, with no vibrations or spin–orbit coupling. Every run has a cutoff of 330 eV (the middle of its fade, and below the program's default for many elements), with our DFT code's larger frozen core for As, and Gaussian smearing of 0.01 eV. r²SCAN relaxed the structures, at its own lattice. The values in HSE06 and a dielectric-dependent r²SCAN hybrid (8.6% exact exchange, which is 1/ε∞ in r²SCAN) are single points on those. Each supercell's energy follows our DFT code's search for lower electronic states, magnetic ones included. The reference is a perfect supercell of 576 atoms with the same length along the line. Forces are under 0.02 eV/Å, at the k-point (¼, ¼, ¼). Charged cells have Kumagai and Oba's correction, with r²SCAN's static permittivity (a mean of 13.7), and the two cells are aligned by the potential at the atoms farthest from the cores. A charge counts only where our own test finds its carriers bound to the defect, and not spread through the cell or along a core. A carrier that only a hybrid's own relaxation would trap is missed.", "search": "At the core the learned potential PET-MAD made 62 relaxations, from unlike sites and from random leaps. At each charge of the main search another learned potential relaxed 42 starts. DFT relaxed 47 structures: the lowest of those and some sites picked for their strain or bonding, and at other charges its own lowest and some with a bond opened, and some in which the guest had changed places with a neighbour, on selected bonds only. The perfect crystal was searched likewise, with 18 in DFT, some from such a change of places.", "known_errors": "This kind of calculation missed its small check against measurements. In Si, r²SCAN binds neutral O 44% and neutral B 90% more strongly than measured, and neutral Au 53% more weakly, though measurements average over sites. A weaker check of sites, mostly against images of nitride alloys, passed with 9 of 10: in eight cases in GaN, AlN and diamond (four from one experiment) r²SCAN puts the solute on the observed side of the core, as its size alone would, and in GaN it picks the dislocation that gathers more Al, but not the one that gathers more Mg. Binding energies in other hosts, and the charge levels, are unchecked. In 15 repeats, a cell with 1.8 times the atoms changed r²SCAN's binding by 0.025 eV (3%) on average, and by up to 0.08 eV (20%) for a charged dopant in GaAs. In 5, a longer line changed it by 0.016 eV (1%) on average. In 29 random cases, two searches from different seeds, one twice as wide and neither with exchanges of atoms, gave main values within 0.05 eV in 25. For a vacancy and an interstitial in SiC they differed by 0.6 and 0.7 eV (19 and 66%). In 6 cases the energy at some charge differed by over 0.1 eV, so the other charges and the levels are less sure. On 67 bindings in 14 semiconductors, r²SCAN in VASP differed by 0.024 eV (2%) on average, and at most by 0.18 eV (43%), for Cu in InP. That leaves out five in which VASP ended in another spin state, and those in which it gave no value. In 58 tests of r²SCAN, PBEsol and RPBE on small cells, these settings gave forces within 0.5% of those at 600 eV with the default cores.", "charge": {"at_the_core": 0, "in_the_perfect_crystal": 1}, "binding_energy_eV": {"r²SCAN": 1.9, "HSE06": 1.95, "dielectric-dependent r²SCAN hybrid": 2.02}, "agreement": "All find attraction. They span 0.12 eV, or 6% of their mean size.", "by_charge": {"+2": {"r²SCAN at the core": "3 As + 1 Ga at 2.33–2.61 Å, 0.0 μB", "r²SCAN in the perfect crystal": "1 As + 3 Ga at 2.40–2.45 Å, 0.0 μB", "binding_eV": {"r²SCAN": 1.37, "HSE06": 1.41}}, "+1": {"r²SCAN at the core": "3 As + 1 Ga at 2.32–2.61 Å, 1.0 μB, and metastable, as freeing carriers to a band gains 0.56 eV", "r²SCAN in the perfect crystal": "3 Ga + 1 As at 2.40–2.50 Å, 1.0 μB"}, "0": {"r²SCAN at the core": "3 Ga + 1 As at 2.38–2.48 Å, 0.0 μB", "r²SCAN in the perfect crystal": "3 Ga + 1 As at 2.36–2.58 Å, 0.0 μB", "binding_eV": {"r²SCAN": 1.96, "HSE06": 2.05}}, "−1": {"r²SCAN at the core": "4 Ga at 2.35–2.45 Å, 1.0 μB", "r²SCAN in the perfect crystal": "3 As at 2.41–2.43 Å, 1.0 μB, and metastable, as freeing carriers to a band gains 0.85 eV"}, "−2": {"r²SCAN at the core": "4 Ga at 2.35–2.44 Å, 0.0 μB", "r²SCAN in the perfect crystal": "leaves electrons in a band"}}, "charge_levels": {"about": "Transitions between the charges that count, in eV above the perfect crystal's valence edge, so with no shallow, hydrogen-like ones. HSE06 has only the charges that r²SCAN makes stable, or nearly so, in or near its gap, at the core or in the crystal. The core's are given only within the window in which the clean core stays neutral, as judged by the clean array's bands and by opening a bond to trap two carriers.", "r²SCAN": {"crystal's_gap": 0.96, "in_the_perfect_crystal": {"+2/+1": 0.16, "+1/0": 0.54}, "window": [0.09, 0.85], "at_the_core": {"0/−2": 0.51}, "binding_eV_with_the_Fermi_level_at_the_window's_ends": [1.44, 2.64]}, "HSE06": {"crystal's_gap": 1.36, "in_the_perfect_crystal": {"+2/+1": 0.44, "+1/0": 0.78}, "window": [0.1, 1.22], "at_the_core": {"+2/0": 0.29, "0/−2": 0.75}, "binding_eV_with_the_Fermi_level_at_the_window's_ends": [1.41, 2.99]}}, "by_place": {"about": "r²SCAN's binding at each unlike place that it relaxed, with the charge 0 there and in the perfect crystal. It leaves out 1 where the defect didn't hold that charge or the other dislocation changed, which may be lower. In the crystal the guest has changed places with a neighbour, so a place where it has kept its site is omitted, unless that is the best. Where the guest has left its site, x and y are its own, and the volume is that site's.", "columns": ["x from the core's middle (Å)", "y", "the clean site's volume (% over the crystal's)", "nearest atoms", "binding (eV)"], "rows": [[-1.3, -0.6, 9.4, "3 Ga + 1 As at 2.38–2.48 Å", 1.96], [-1.3, -0.6, 9.4, "3 Ga + 1 As at 2.38–2.49 Å", 1.95], [1.8, 1.9, 9.4, "1 As + 3 Ga at 2.36–2.46 Å", 1.93], [-1.3, -0.6, 9.4, "4 Ga at 2.33–2.47 Å", 1.46], [-1.3, -0.6, 9.4, "4 Ga at 2.33–2.48 Å", 1.44], [2.4, -0.2, 9.4, "1 As + 2 Ga at 2.30–2.33 Å", 1.43], [-0.8, -0.5, -3.2, "4 Ga + 1 As at 2.39–2.82 Å", 1.01], [-0.8, -0.2, -3.6, "4 Ga + 1 As at 2.50–2.57 Å", 0.21]]}, "structures_in_r²SCAN": {"about": "Of the main states. Atoms are given in Å from the guest, with z along the line, and at the core y normal to {111}. The crystal's nearest neighbours are 2.45 Å apart. A Löwdin charge depends on its basis, and suits only a comparison of the two places.", "clean_core": {"period_ang": 8.02, "in_8.02_ang_of_line": {"rings_of_3_4_5_or_7_atoms": {"4": 2, "5": 7, "7": 6}, "atoms_without_their_four_usual_neighbours": {"As bonded to 5 Ga": 2, "Ga bonded to 3 As and 1 Ga": 6}}, "shortest_and_longest_bonds_ang": {"Ga–As": [2.38, 2.72], "Ga–Ga": [2.4, 2.47]}, "least_and_greatest_bond_angle_deg": [75, 157]}, "at_the_core": {"ang_from_the_core's_middle": 1.4, "side": "the extra half-plane's (compressed)", "clean_site's_Voronoi_volume_percent_over_the_crystal's": 9.4, "clean_site's_neighbours": {"As": 3, "Ga": 1}, "electron's_potential_energy_at_the_clean_site_over_the_far_atoms'_eV": 0.0, "nearest_atoms": "3 Ga + 1 As at 2.38–2.48 Å", "ang_off_its_site": 2.72, "host_atoms_that_moved_over_0.3_bonds": 1, "Lowdin_charge_e": 0.0, "moment_added_to_the_cell_muB": 0.0, "shape": "The guest has left its site and is bonded to Ga, as when it changes places with a neighbour. The clean site is the one that it has left.", "atoms": ["P 0.00 0.00 0.00", "Ga -0.13 -2.38 -0.16", "Ga -1.15 0.73 1.96", "As 2.28 0.32 0.64", "Ga -0.96 0.75 -2.16", "Ga 2.66 0.36 -1.85", "As 0.97 -3.12 1.85", "As -1.15 3.11 1.84", "As -3.42 -0.11 1.88", "As -3.29 -0.09 -2.15", "As 0.98 -3.13 -2.19", "As 0.14 0.04 3.95", "Ga 3.04 -1.87 1.70", "As -1.07 3.13 -2.19", "As -2.38 -3.31 -0.17", "As 2.98 2.47 1.67", "As 0.23 0.05 -4.25", "Ga 3.10 -1.95 -2.26"]}, "in_the_perfect_crystal": {"nearest_atoms": "3 Ga + 1 As at 2.40–2.50 Å", "ang_off_its_site": 2.56, "host_atoms_that_moved_over_0.3_bonds": 1, "Lowdin_charge_e": -0.03, "moment_added_to_the_cell_muB": 1.0, "guest's_Hirshfeld_moment_muB": 0.17, "charge_correction_eV": 0.05, "shape": "The guest has left its site and is bonded to Ga, as when it changes places with a neighbour.", "atoms": ["P 0.00 0.00 0.00", "Ga -1.14 0.71 -1.98", "Ga 2.29 0.71 0.00", "Ga -1.14 0.71 1.98", "As 0.00 -2.50 0.00", "As -1.15 3.17 -2.00", "As -1.15 3.17 2.00", "As 2.31 3.17 0.00", "As -3.46 -0.10 -2.00", "As -3.46 -0.10 2.00", "As 3.46 -0.10 -2.00", "As 0.00 -0.10 -4.00", "As 3.46 -0.10 2.00", "As 0.00 -0.10 4.00", "As -2.38 -3.41 0.00", "As 1.19 -3.41 -2.07", "As 1.20 -3.41 2.07"]}}, "run_times": ["r²SCAN relaxation of the host alone in the dipole's cell, with a search for lower electronic states, in our DFT code (616 atoms): 56 s on one H200.", "a search of a defect's sites and shapes, with the learned potential PET-MAD, 2 runs (576 to 616 atoms): 173 to 332 s each on 16 vCPUs (AMD EPYC, AMD EPYC 9755).", "r²SCAN relaxation of the defect in the dipole's cell, with a search for lower electronic states, in our DFT code, 47 runs (616 atoms): 57 to 183 s each on one H100.", "relaxations with a learned potential, and not DFT, 10 runs (576 to 616 atoms): 2 to 14 s each on one shared H100.", "r²SCAN relaxation of the host after the guest has left, in the dipole's cell, with a search for lower electronic states, in our DFT code, 4 runs (616 atoms): 87 to 116 s each on one H100.", "HSE06 single point of the defect in the dipole's cell, with a search for lower electronic states, in our DFT code, 3 runs (616 atoms): 116 to 120 s each on one H100.", "HSE06 single point of the host alone in the dipole's cell, with a search for lower electronic states, in our DFT code (616 atoms): 108 s on one H200.", "r²SCAN relaxation of carriers that the clean core traps, in the dipole's cell, with a search for lower electronic states, in our DFT code, 2 runs (616 atoms): 59 to 102 s each on one H200.", "HSE06 single point of carriers that the clean core traps, in the dipole's cell, with a search for lower electronic states, in our DFT code (616 atoms): 102 s on one H200.", "dielectric-dependent r²SCAN hybrid single point of the defect in the dipole's cell, with a search for lower electronic states, in our DFT code (616 atoms): 157 s on one H100.", "dielectric-dependent r²SCAN hybrid single point of the host alone in the dipole's cell, with a search for lower electronic states, in our DFT code (616 atoms): 134 s on one H200.", "r²SCAN relaxation of the host alone in the perfect supercell, with a search for lower electronic states, in our DFT code (576 atoms): 41 s on one H100.", "r²SCAN relaxation of the defect in the perfect supercell, with a search for lower electronic states, in our DFT code, 18 runs (576 atoms): 46 to 202 s each on one H100.", "HSE06 single point of the defect in the perfect supercell, with a search for lower electronic states, in our DFT code, 3 runs (576 atoms): 94 to 111 s each on one H100.", "HSE06 single point of the host alone in the perfect supercell, with a search for lower electronic states, in our DFT code (576 atoms): 87 s on one H200.", "dielectric-dependent r²SCAN hybrid single point of the defect in the perfect supercell, with a search for lower electronic states, in our DFT code (576 atoms): 132 s on one H100.", "dielectric-dependent r²SCAN hybrid single point of the host alone in the perfect supercell, with a search for lower electronic states, in our DFT code (576 atoms): 114 s on one H200."]}